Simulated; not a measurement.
{"formula": "Fe5Ir6Ga", "space_group": "Cmmm", "property": "relaxed structure and formation energy", "method": {"name": "r²SCAN", "program": "our DFT code", "known_error": "On magnetic metals in our tests, it missed measured formation enthalpies by 0.08 eV per atom and volumes by 2% on average. Its competing phases and elements may have used any of our builds. Put on one zero, their energies agreed within 0.13 meV per atom in nine of ten, but about one magnetic run in fifty ended in another state."}, "notes": ["A learned potential took the relaxation's first steps, and DFT finished it. No distortion of lower symmetry was looked for, except any that an order of spins or orbitals brings, so the crystal may be unstable against one.", "The values with spin–orbit coupling rest on a further run, with no atom moved and the spins started along c. All the others leave it out. In our tests on six compounds, our DFT code and VASP differed by 0.01 eV per atom on average in the coupling's effect on the formation energy.", "The hull is built from a list of measured and predicted phases of these elements, in the same method. Most of those were relaxed by a learned potential and then loosely by DFT, which in a few left the potential's cell as it was.", "In our tests the cohesive energies of 22 transition metals missed by 0.4 eV per atom on average, and a compound carries its elements' errors in proportion.", "The states at the Fermi level are averaged over about 0.1 eV.", "A label such as Fe1 counts that element's sites, in the structure's order.", "The formation energy is relative to ferromagnetic bcc Fe, fcc Ir and α-Ga.", "Our list of phases has no other structure of this formula, so none was compared.", "r²SCAN puts the magnetic metals Cr, Fe and Co too low in energy beside many of their compounds, so one that has been made can seem unstable, most of all where that element is among its competing phases. In our tests, the formation energies of CoSb, Co₂P, Zr₂Co, HfCo₂, FeGe, FeSi and Cr₃Si lay about 0.1 to 0.2 eV per atom above measured ones, but those of Pt's alloys with Cr or Fe (CrPt₃, FePt, FePt₃ and Fe₃Pt) lay about as far below.", "r²SCAN can give a metal moments that are too large, or that the real one lacks, and can choose the wrong order."], "caution": "Some of these results are doubtful; see the notes after them.", "structure": {"cell": {"a": 4.235, "b": 12.704, "c": 6.009}, "sites": [["Fe", "2a", 0, 0, 0], ["Fe", "4i", 0, 0.334, 0], ["Fe", "4j", 0, 0.3309, 0.5], ["Ir", "4l", 0, 0.5, 0.2508], ["Ir", "8n", 0, 0.1662, 0.2495], ["Ga", "2d", 0, 0, 0.5]], "relaxed_in": "r²SCAN", "before_relaxation": {"source": "a calculated one from the Alexandria database", "space_group": "P2/m", "cell": {"a": 4.507, "b": 5.482, "c": 6.519, "beta": 94.14}, "sites": [["Fe", "1a", 0, 0, 0], ["Fe", "2m", 0.3423, 0, 0.6616], ["Fe", "2n", 0.3478, 0.5, 0.66], ["Ir", "2j", 0.5, 0.2474, 0], ["Ir", "4o", 0.1636, 0.2485, 0.3368], ["Ga", "1b", 0, 0.5, 0]]}}, "values": {"formation_energy_eV_per_atom": -0.247, "energy_above_hull_meV_per_atom": 3, "cohesive_energy_eV_per_atom": 5.99, "band_gap_eV": 0.0, "states_at_fermi_level_per_eV_per_atom": 0.25, "unenhanced_sommerfeld_coefficient_mJ_per_K2_per_mol_of_atoms": 0.59, "density_g_per_cm3": 15.43, "volume_Å3_per_atom": 13.47, "magnetic_order": "antiferromagnetic", "kind_of_order_is_decided_in_this_method": true, "net_moment_μB_per_formula_unit": 0.0, "formation_energy_with_spin_orbit_eV_per_atom": -0.232, "band_gap_with_spin_orbit_eV": 0.0, "states_at_fermi_level_with_spin_orbit_per_eV_per_atom": 0.3, "dimensions_of_bonding": 3, "is_polar": false, "nearest_neighbours_Å": {"Fe–Ir": 2.58, "Ir–Ga": 2.59}, "neighbours": {"Fe1": "8 Ir (4 at 2.59 and 4 at 2.60 Å), 4 Fe at 2.99 Å and 2 Ga at 3.00 Å", "Fe2": "8 Ir (6 at 2.59 and 2 at 2.61 Å) and 6 Fe (2 at 2.99, 2 at 3.00 and 2 at 3.01 Å)", "Fe3": "8 Ir (2 at 2.58, 4 at 2.60 and 2 at 2.62 Å), 4 Fe (2 at 2.95 and 2 at 3.00 Å) and 2 Ga at 3.02 Å", "Ir1": "6 Fe (2 at 2.59, 2 at 2.60 and 2 at 2.62 Å), 2 Ga at 2.59 Å and 6 Ir (5 at 2.99 and 1 at 3.01 Å)", "Ir2": "7 Fe at 2.58 to 2.61 Å, 1 Ga at 2.59 Å and 6 Ir (2 at 2.99, 3 at 3.00 and 1 at 3.01 Å)", "Ga": "8 Ir at 2.59 Å and 6 Fe (2 at 3.00 and 4 at 3.02 Å)"}, "lowest_mixture_of_other_formulas": [{"formula": "FeIr", "space_group": "Pm-3m", "share_of_atoms": 0.667, "formation_energy_eV_per_atom": -0.2, "structure_is_by_analogy": true}, {"formula": "Ir2FeGa", "space_group": "Fm-3m", "share_of_atoms": 0.333, "formation_energy_eV_per_atom": -0.35, "structure_is_from": "the Materials Project"}], "energy_above_that_mixture_meV_per_atom": 3}, "notes_on_the_results": {"notes": ["The crystal's relaxation moved far from the starting structure.", "The crystal's relaxation began in space group P2/m with 12 atoms in the primitive cell, and ended within 0.03 Å of the higher symmetry of space group Cmmm.", "It has no gap, as the valence and conduction bands overlap, by at least 0.25 eV.", "With spin–orbit coupling it has no gap, as the valence and conduction bands overlap by at least 0.14 eV. Without it there is none, as they overlap by at least 0.25 eV. The two overlaps come from different k-points, so a change in them needn't all be the coupling's."]}, "run_times": {"relaxation_and_ground_state": ["The learned potential PET-OMat, first guess at the structure, which DFT may not use (12 atoms): 11 s on 4 vCPUs (AMD EPYC).", "Our DFT code, r²SCAN single point, 13 runs (12 atoms): from 26 s (60 k-points, spin-polarised) to 64 s (192 k-points, spin-polarised, light settings) on 4 vCPUs (Intel Xeon), summing to 9.3 min.", "Our DFT code, r²SCAN single point, 27 runs (spin-polarised): from 6 s (12 atoms, 192 k-points, light settings) to 45 s (24 atoms, 96 k-points, light settings) on 16 vCPUs, summing to 8.8 min.", "Our DFT code, r²SCAN relaxation, 7 runs (spin-polarised): from 39 s (24 atoms, 120 k-points, 2 steps) to 99 s (24 atoms, 120 k-points, 8 steps) on 16 vCPUs (Intel Xeon), summing to 7.7 min.", "Our DFT code, r²SCAN single point with band energies, 2 runs (24 atoms, 270 k-points, spin-polarised): 60 s (bands at 10 k-points) and 2.6 min (bands at 190 k-points) on 16 vCPUs (Intel Xeon).", "Our DFT code, r²SCAN single point with density of states (24 atoms, 75 k-points, 600-point k-mesh for the density of states, spin-polarised): 67 s on 16 vCPUs (Intel Xeon).", "Our DFT code, r²SCAN+SOC single point with density of states (24 atoms, 75 k-points, 600-point k-mesh for the density of states): 2.7 min on 16 vCPUs (AMD EPYC).", "Our DFT code, r²SCAN+SOC single point with band energies (24 atoms, 75 k-points, bands at 14 k-points): 71 s on 16 vCPUs (Intel Xeon).", "Together these used 7.3 vCPU-hours."]}}